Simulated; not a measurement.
{"formula": "Na2YAcSe4", "space_group": "P2/m", "property": "relaxed structure and formation energy", "method": {"name": "r²SCAN+rVV10", "program": "dft", "known_error": "On compounds with a large volume per atom in our tests, it missed measured formation enthalpies by 0.06 eV per atom and volumes by 1.7% on average."}, "notes": ["A learned potential took the relaxation's first steps, and DFT finished it. No distortion of lower symmetry was looked for, except any that an order of spins or orbitals brings, so the crystal may be unstable against one.", "The values with spin–orbit coupling rest on a further run, with no atom moved. All the others leave it out.", "The hull is built from a list of measured and predicted phases of these elements, in the same method. Most of those were relaxed by a learned potential and then loosely by DFT, which in a few left the potential's cell as it was.", "In our tests the cohesive energies of 22 transition metals missed by 0.4 eV per atom on average, and a compound carries its elements' errors in proportion.", "A label such as Na1 counts that element's sites, in the structure's order.", "The formation energy is relative to bcc Na, hcp Y (ferromagnetic in r²SCAN+rVV10, unlike the real metal; the moments lower that metal by about 40 meV per Y atom), fcc Ac and trigonal Se.", "Our list of phases has no other structure of this formula, so none was compared.", "Actinium has no stable isotope, so this crystal is radioactive.", "The gap in r²SCAN+rVV10 is typically 20 to 30% too narrow, by our tests.", "With spin–orbit coupling a gap in r²SCAN+rVV10 is usually too narrow, so it needn't be nearer the real one than the gap without."], "structure": {"cell": {"a": 7.32, "b": 4.298, "c": 7.47, "beta": 109.84}, "sites": [["Na", "1a", 0, 0, 0], ["Na", "1f", 0, 0.5, 0.5], ["Y", "1e", 0.5, 0.5, 0], ["Ac", "1g", 0.5, 0, 0.5], ["Se", "2m", 0.2638, 0, 0.7704], ["Se", "2n", 0.2552, 0.5, 0.233]], "relaxed_in": "r²SCAN+rVV10", "before_relaxation": {"source": "a calculated one from the Alexandria database", "space_group": "P2/m", "cell": {"a": 7.457, "b": 4.335, "c": 7.526, "beta": 109.69}, "sites": [["Na", "1a", 0, 0, 0], ["Na", "1f", 0, 0.5, 0.5], ["Y", "1e", 0.5, 0.5, 0], ["Ac", "1g", 0.5, 0, 0.5], ["Se", "2m", 0.2678, 0, 0.7711], ["Se", "2n", 0.2597, 0.5, 0.2348]]}}, "values": {"formation_energy_eV_per_atom": -1.973, "energy_above_hull_meV_per_atom": 24, "cohesive_energy_eV_per_atom": 4.63, "band_gap_eV": 2.4, "gap_is_direct": false, "least_direct_gap_eV": 2.45, "density_g_per_cm3": 5.09, "volume_Å3_per_atom": 27.63, "magnetic_order": "none", "formation_energy_with_spin_orbit_eV_per_atom": -1.972, "band_gap_with_spin_orbit_eV": 2.28, "least_direct_gap_with_spin_orbit_eV": 2.32, "dimensions_of_bonding": 3, "is_polar": false, "nearest_neighbours_Å": {"Y–Se": 2.89, "Na–Se": 2.99, "Ac–Se": 3.06}, "neighbours": {"Na1": "6 Se at 2.99 Å [NaSe₆ octahedron, angles 86 to 94°]", "Na2": "6 Se (4 at 3.13 and 2 at 3.16 Å) [NaSe₆ octahedron, angles 87 to 93°]", "Y": "6 Se (2 at 2.89 and 4 at 2.92 Å) [YSe₆ octahedron, angles 85 to 95°]", "Ac": "6 Se (4 at 3.06 and 2 at 3.07 Å) [AcSe₆ octahedron, angles 85 to 95°]", "Se1": "2 Y at 2.92 Å, 3 Na (1 at 2.99 and 2 at 3.13 Å) and 1 Ac at 3.07 Å", "Se2": "1 Y at 2.89 Å, 3 Na (2 at 2.99 and 1 at 3.16 Å) and 2 Ac at 3.06 Å"}, "lowest_mixture_of_other_formulas": [{"formula": "NaAcSe2", "space_group": "R-3m", "share_of_atoms": 0.5, "formation_energy_eV_per_atom": -2.0, "structure_is_by_analogy": true}, {"formula": "NaYSe2", "space_group": "R-3m", "share_of_atoms": 0.5, "formation_energy_eV_per_atom": -1.995, "structure_is_from": "the Materials Project"}], "energy_above_that_mixture_meV_per_atom": 24}, "notes_on_the_results": {"notes": ["Through its 6 Se, Na1 shares edges with 6 Na, 4 Y and 2 Ac, and corners with 6 Ac. Through its 6 Se, Na2 shares edges with 6 Na, 2 Y and 4 Ac, and corners with 6 Y. Through its 6 Se, Y shares edges with 6 Na, 2 Y and 4 Ac, and corners with 6 Na. Through its 6 Se, Ac shares edges with 6 Na, 4 Y and 2 Ac, and corners with 6 Na.", "No moments survive from a start with parallel spins.", "The band gap is indirect, from a point near k = (0, 0.12, 0) to the zone-boundary point k = (0.5, 0.5, −0.5). The least direct gap lies at Γ. Here k is in the reciprocal axes of the conventional cell."]}, "run_times": {"relaxation_and_ground_state": ["The learned potential PET-MAD, first guess at the structure, which DFT may not use (8 atoms): 9 s on 4 vCPUs (AMD EPYC).", "r²SCAN+rVV10 single point, 3 runs (8 atoms): from 26 s (32 k-points) to 66 s (48 k-points, spin-polarised) on 4 vCPUs (Intel Xeon), summing to 2.4 min.", "r²SCAN+rVV10 relaxation (8 atoms, 48 k-points, 7 steps): 2.4 min on 4 vCPUs (Intel Xeon).", "r²SCAN+rVV10 single point with band energies (8 atoms, 48 k-points, bands at 109 k-points): 21 s on 16 vCPUs (Intel Xeon).", "r²SCAN+rVV10 single point with band energies (8 atoms, 48 k-points, bands at 30 k-points): 43 s on 4 vCPUs (Intel Xeon).", "r²SCAN+rVV10+SOC single point with band energies, 2 runs (8 atoms, 32 k-points): 48 s (bands at 14 k-points) and 4.1 min (with a search for the band edges over many further k-points) on 16 vCPUs (Intel Xeon).", "Together these used 1.8 vCPU-hours."]}}